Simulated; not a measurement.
{"formula": "Nb2CAs", "space_group": "P6_3/mmc", "property": "relaxed structure and ground state", "method": {"name": "LDA", "program": "dft", "in_general": "The crystal is relaxed with density functional theory in a plane-wave PAW code, using LDA, the local density approximation, with spin. DFT starts from a learned potential's guess (PET-MAD or PET-OMat) where that lies near the starting structure, and from the starting structure too where the guess goes far. A few collinear magnetic orders are tried wherever a moment survives, and the relaxation keeps the starting symmetry unless such an order lowers it. All this is at 0 K, for perfectly ordered crystals, without zero-point energy, spin–orbit coupling, a Hubbard U or long-range dispersion forces.", "caveats": ["Its PAW files were made for PBE, and in tests two programs' LDA formation energies typically differed by 0.01 eV per atom, and by 0.02 in oxides."]}, "values": {"volume_Å3_per_atom": 13.79, "density_g_per_cm3": 8.21, "formation_energy_eV_per_atom": -0.752, "band_gap_eV": 0.0, "magnetic_order": "none"}, "structure": {"cell": {"a": 3.282, "c": 11.828}, "sites": [["Nb", "4f", "1/3", "2/3", 0.5946], ["C", "2a", 0, 0, 0], ["As", "2c", "1/3", "2/3", 0.25]], "relaxed_in": "LDA", "starting_structure": "a calculated one from the Materials Project", "before_relaxation": {"space_group": "P6_3/mmc", "cell": {"a": 3.357, "c": 11.932}, "sites": [["Nb", "4f", "1/3", "2/3", 0.5947], ["C", "2a", 0, 0, 0], ["As", "2c", "1/3", "2/3", 0.25]]}}, "notes_on_the_results": {"notes": ["Relaxed Nb₂CAs: space group P6_3/mmc, 8 atoms in the primitive cell, 13.79 Å³ per atom, 8.21 g/cm³", "Neighbours: Nb has 3 C at 2.20 Å, 3 As at 2.64 Å and 9 Nb (3 at 2.93 and 6 at 3.28 Å) [NbC₃As₃ octahedron, angles 77 to 96°]. C has 6 Nb at 2.20 Å. As has 6 Nb at 2.64 Å.", "Formation energy: −0.752 eV per atom, from bcc Nb (space group Im-3m), graphite (space group P6_3/mmc) and grey As (space group R-3m).", "Magnetism: no moments. No lower state came from starting with parallel spins.", "Band gap (LDA): none, so it is a metal. The density of states at the Fermi level, averaged over about 0.1 eV, is 0.37 per eV per atom."]}, "run_times": {"this_calculation": ["LDA single point, 5 runs (8 atoms): from 4 s (363 k-points, light settings) to 12 s (363 k-points, spin-polarised, light settings) on 4 vCPUs, summing to 32 s.", "LDA relaxation, 2 runs (8 atoms): 28 s (484 k-points, 5 steps) and 45 s (1,125 k-points, 4 steps) on 4 vCPUs (Intel Xeon).", "LDA single point with band energies (8 atoms, 576 k-points, bands at 184 k-points): 12 s on 4 vCPUs (AMD EPYC).", "Together these used 7.8 vCPU-minutes."]}}